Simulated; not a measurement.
{"property": "capture of carriers at a defect's level", "host": "diamond", "formula": "C", "space_group": "Fd-3m", "defect": "S on a site of C next to S on a site of C", "symbol": "S_C–S_C", "level": "(0/-1)", "method": "Every value is calculated by DFT, and not measured, in our plane-wave PAW DFT code. Each is under its method's name: the screened hybrid HSE06; DD-r²SCAN, which is r²SCAN with a share of 1/ε∞ = 0.173 of unscreened exact exchange; the middle-range hybrid HISS; or plain r²SCAN, whose gap is too narrow. The cell has 216 sites, on r²SCAN's lattice, with a shifted 2×2×2 k-mesh and smooth cutoffs centred on 390 eV (HSE06, DD-r²SCAN, HISS and r²SCAN). Each charge's start came from a search of many sites, shapes and spins in r²SCAN and HSE06, on an earlier build. HSE06 relaxed those starts. To find two states that a downhill path joins, one charge's structure is then given the other charge and relaxed. Each method relaxed both states at those spins, and followed each along the line through the minima, with closed shells kept unpolarised. Lower electronic states were searched for at both minima's structures, and not at the other points. The points take a looser SCF tolerance than the default, which moved a test's energy by under 0.2 meV. Where the carrier leaves its orbital on the defect, the difference of the two curves is extended as a straight line. Levels have Kumagai and Oba's correction (Phys. Rev. B 89, 195205), and count from that method's own band edges. Cross-sections follow Alkauskas, Yan and Van de Walle (Phys. Rev. B 90, 075202), on each method's anharmonic curves. All take HSE06's electron–phonon coupling with the bands within 26 meV of the edge, uncorrected for the cell's charge, and a point charge's Sommerfeld factor at HSE06's harmonic mean mass. That analysis is by our own code. There is no spin–orbit coupling, dispersion term, vibrational entropy or narrowing of the gap by vibrations.", "lab_check": {"result": "This kind missed most of the marks that were set before it was compared with measurements. Only its levels passed. The figures are HSE06's, mostly for Si, Ge and GaN, and no gate oxide or silicon nitride was checked.", "levels": "Passed in HSE06 and DD-r²SCAN, and missed in the other two. 55 of 57 were found, and missed by 0.13 eV on average (10% of the gap), and by up to 0.67. DD-r²SCAN's missed by 0.13, HISS's by 0.18 and r²SCAN's by 0.28. Differences within a host missed by 0.14 eV, which is 90% of their mean size, though those over 0.2 eV had the right sign in 93% of pairs. The only three in oxides (Ga₂O₃ and ZnO) were all about 0.4 eV too shallow (34 to 71% of their depth). HSE06's gaps of GaN and AlN are 8% too narrow, and the other hybrids' 5 to 16% too wide. Oxides' gaps may be further off.", "relaxation_energies": "Missed. 20 were too large by 0.17 eV on average (53% of the measured mean), as an offset and not a factor, and the other hybrids' were larger still. In GaN about 0.07 eV of that comes from how the measured ones are defined. Changes within a host were good to 28%, and those over 0.1 eV had the right sign in 96% of pairs. Ten phonon energies were 37% too low, largely as they leave out the ions beyond the cell.", "light": "Missed. All 16 energies were too low, by 0.45 eV on average (17%; DD-r²SCAN's missed by 12% and HISS's by 11%) and by up to 1.3 in ZnO, though changes over 0.2 eV within a host all had the right sign. Ten widths in GaN were within 11% on average, but their order was unreliable.", "cross_sections": "Missed badly. 30 of 44 got a value. The 16 that release under three times their relaxation energy were off by a median factor of 10, and by up to 10⁵. The other 14 were off by a median factor of about 6,000, and by up to 10¹⁰ or more, nearly all too low, as were all 7 at attractive centres.", "barriers": "Missed. The cross-sections' own had a value for only 11, which missed by 0.02 eV on average, or as much as their size. Of the 16 classical barriers on the curves, 8 were under 0.1 eV, and the rest were 0.12 to 2.3 eV. So a high barrier or a small cross-section here doesn't show that the real capture is slow."}, "known_error": "A random sample, of 69 levels of 25 defects, was repeated in HSE06 in a cell about twice as large, at one k-point. In gaps over 2 eV the levels moved by 0.3% of the gap on average, the relaxation energies by 1.5% of their mean and the barriers by 5% of theirs. In narrower gaps those were 1.3%, 7% and 27%, the last mostly in a few cases. Cross-sections typically moved under twofold, but at worst by over 10⁵ (in Ge). By the later, fuller set of those repeats, about one in nine distances between the minima, and one in seven Huang–Rhys factors, moved by 10% or more. Searching 26 crossings in all coordinates changed their barriers by about 20% of their mean, and lowered 5 by over 0.1 eV. In a small cell, VASP's HSE06 repeated 172 sums of the two relaxation energies to 0.3% of their mean in the wider gaps, and to 0.5% in the narrower. In one more it ended in another electronic state, and was 55% higher. A barrier that rests on an extended curve is rough. Searching 61 defects again, with three times the random moves, found a lower state at 7 of their 183 stable charges (4%).", "definitions": "Q is the mass-weighted distance along the straight line from the higher charge's minimum (x = 0) to the lower's (x = 1). A charge's relaxation energy is its energy at the other's structure above its own minimum. Its phonon energy is from the cell's curvature along Q about that minimum, and its Huang–Rhys factor counts the phonons in its relaxation. A barrier on the curves is the least classical energy at which the two states meet, with the carrier at its band's edge. Tunnelling or a crossing off the line can make a real activation energy far lower, and a repulsive centre's field adds to it. Marcus's is (released − λ)²/4λ, for the mean relaxation energy λ, where the two are within twofold. A capture is inverted if it releases more than the final charge's relaxation energy. Light's energies are vertical ones, between the level and that band's edge. They're given where they lie in the gap and both charges keep the carrier on the defect, and don't show that it glows. A width is at half height, for a Gaussian. It takes one vibration along the line for all those in the cell, and so is narrower than they would give wherever soft and stiff ones both take part. A cross-section is for direct capture by many phonons alone, into one final structure, and is the coefficient over √(3kT/m), with the density-of-states mass. It leaves out capture through excited or hydrogen-like states, other vibrations, Auger capture and light, so a real one can be far larger. The carrier is taken to be in its band, though many oxides trap holes by themselves. A host's atom between the sites, with an empty site beside it, has sometimes just swung aside by about 1 Å, with its bonds whole. A small v is a vacancy.", "notes_with_values_in_HSE06_unless_they_name_another_method": ["Some of these results are doubtful; see the notes after them."], "band_gap_eV": {"HSE06": 5.29, "DD-r²SCAN": 5.59, "HISS": 6.02, "r²SCAN": 4.36}, "level_above_valence_band_eV": {"HSE06": 3.92, "DD-r²SCAN": 3.97, "HISS": 4.34, "r²SCAN": 3.29}, "distance_between_the_minima_u½Å": {"HSE06": 0.55, "DD-r²SCAN": 0.54, "HISS": 0.55, "r²SCAN": 0.53}, "longest_move_of_an_atom_Å": {"HSE06": 0.06, "DD-r²SCAN": 0.05, "HISS": 0.06, "r²SCAN": 0.05}, "states": [{"charge": 0, "net_spin_μB": 0, "structure_in_HSE06": "One S lies on a 4-fold site of C, with 5 C at 1.78 to 1.90 Å and 1 S at 2.37 Å. One S lies between the sites, with 6 C at 1.65 to 2.09 Å and 1 S at 2.37 Å. A 4-fold site of C is empty, 1.29 Å from the S and 1.14 Å from the S. Those two atoms are 2.37 Å apart. Of the host's other atoms, these have drawn apart: C–C from 1.54 to 2.39 Å and C–C from 1.54 to 2.39 Å.", "relaxation_energy_eV": {"HSE06": 0.23, "DD-r²SCAN": 0.24, "HISS": 0.25, "r²SCAN": 0.22}, "phonon_energy_meV": {"HSE06": 81, "DD-r²SCAN": 83, "HISS": 83, "r²SCAN": 81}, "Huang_Rhys_factor": {"HSE06": 2.9, "DD-r²SCAN": 2.9, "HISS": 3.0, "r²SCAN": 2.7}}, {"charge": -1, "net_spin_μB": 1, "structure_in_HSE06": "One S lies on a 4-fold site of C, with 5 C at 1.79 to 1.92 Å and 1 S at 2.35 Å. One S lies between the sites, with 6 C at 1.66 to 2.10 Å and 1 S at 2.35 Å. A 4-fold site of C is empty, 1.27 Å from the S and 1.15 Å from the S. Those two atoms are 2.35 Å apart. Of the host's other atoms, these have drawn apart: C–C from 1.54 to 2.38 Å and C–C from 1.54 to 2.38 Å.", "relaxation_energy_eV": {"HSE06": 0.22, "DD-r²SCAN": 0.23, "HISS": 0.23, "r²SCAN": 0.21}, "phonon_energy_meV": {"HSE06": 80, "DD-r²SCAN": 82, "HISS": 81, "r²SCAN": 80}, "Huang_Rhys_factor": {"HSE06": 2.8, "DD-r²SCAN": 2.8, "HISS": 2.9, "r²SCAN": 2.7}}], "electron_capture": {"reaction": "S_C–S_C(0) + e⁻ → S_C–S_C(-1)", "centre": "neutral", "energy_released_eV": {"HSE06": 1.38, "DD-r²SCAN": 1.61, "HISS": 1.67, "r²SCAN": 1.07}, "barrier_rests_on_an_extended_curve_in": "HSE06, DD-r²SCAN, HISS and r²SCAN", "barrier_on_the_curves_eV": {"HSE06": "1.6 to over 2.5, by where the extension begins", "DD-r²SCAN": "over 2.5", "HISS": "over 2.5", "r²SCAN": "0.9 to 2.4, by where the extension begins"}, "Marcus's_barrier_eV": {"HSE06": 1.46, "DD-r²SCAN": 2.01, "HISS": 2.15, "r²SCAN": 0.83}, "emitted_light_eV": {"HSE06": 1.15, "DD-r²SCAN": 1.38, "HISS": 1.44, "r²SCAN": 0.86}, "its_width_at_0_K_eV": {"HSE06": 0.31, "DD-r²SCAN": 0.31, "HISS": 0.31, "r²SCAN": 0.3}, "absorbed_light_that_frees_the_carrier_eV": {"HSE06": 1.61, "DD-r²SCAN": 1.86, "HISS": 1.92, "r²SCAN": 1.29}, "direct_multiphonon_cross_section_at_300_K_cm²": {"DD-r²SCAN": "under 1e-24", "HISS": "under 1e-24"}, "in_HSE06": {"coupling_eV_per_u½Å": 0.052, "coupling_taken_at": "S_C–S_C(-1)", "Sommerfeld_factor_at_300_K": 1.0}}, "hole_capture": {"reaction": "S_C–S_C(-1) + h⁺ → S_C–S_C(0)", "centre": "attractive", "energy_released_eV": {"HSE06": 3.92, "DD-r²SCAN": 3.97, "HISS": 4.34, "r²SCAN": 3.29}, "barrier_rests_on_an_extended_curve_in": "r²SCAN", "barrier_on_the_curves_eV": {"HSE06": "over 2.5", "DD-r²SCAN": "over 2.5", "HISS": "over 2.5", "r²SCAN": "over 2.5"}, "Marcus's_barrier_eV": {"HSE06": "over 2.5", "DD-r²SCAN": "over 2.5", "HISS": "over 2.5", "r²SCAN": "over 2.5"}, "emitted_light_eV": {"HSE06": 3.69, "DD-r²SCAN": 3.73, "HISS": 4.1, "r²SCAN": 3.06}, "its_width_at_0_K_eV": {"HSE06": 0.32, "DD-r²SCAN": 0.33, "HISS": 0.34, "r²SCAN": 0.32}, "absorbed_light_that_frees_the_carrier_eV": {"HSE06": 4.14, "DD-r²SCAN": 4.2, "HISS": 4.58, "r²SCAN": 3.5}, "doubts_on_the_cross_section": "In HSE06 the capture releases over three times its relaxation energy, where one vibration gives far too little, and other routes usually take over. An attractive centre often captures much faster through its hydrogen-like states.", "direct_multiphonon_cross_section_at_300_K_cm²": {"HSE06": "under 1e-24", "DD-r²SCAN": "under 1e-24", "HISS": "under 1e-24", "r²SCAN": "under 1e-24"}, "in_HSE06": {"coupling_eV_per_u½Å": 0.072, "coupling_taken_at": "S_C–S_C(0)", "Sommerfeld_factor_at_300_K": 16.0}}, "agreement_between_methods": {"the_level_lies": {"in the gap's upper half": "HSE06, DD-r²SCAN, HISS and r²SCAN"}, "the_lower_barrier_on_the_curves_is": {"neither, within 0.05 eV or both too high": "DD-r²SCAN and HISS"}, "the_electron's_capture_is": {"inverted": "HSE06, DD-r²SCAN, HISS and r²SCAN"}, "the_hole's_capture_is": {"inverted": "HSE06, DD-r²SCAN, HISS and r²SCAN"}, "range_of_λ_among_the_hybrids_as_percent_of_its_mean": 5}, "atoms_in_HSE06": {"orbital_that_takes_the_carrier": "By Löwdin's projections at x = 0.5 and one k-point, which can make like atoms differ, it has 24% on S2 (mostly p), 11% on C3 (mostly p), 11% on C1 (mostly p), 11% on C2 (mostly p) and 5% on S1 (mostly s), and 3% on the half of the atoms that is furthest from the defect.", "bonds_and_near_distances_that_change_most_Å_from_0_to_-1": ["C3–C9 1.591 → 1.552", "C3–S2 2.076 → 2.101", "C2–S1 1.897 → 1.921", "C1–S1 1.897 → 1.921", "C1–C11 1.504 → 1.482", "C2–C10 1.504 → 1.481"], "columns": "atom | place at x = 0, in Å from the defect's middle | move to x = 1, in Å | moments at x = 0 and 1, in μB", "nearest_atoms": ["S1 | 0.64 -0.81 0.64 | -0.01 0.01 -0.01 | 0.00 0.01", "S2 | -0.52 0.90 -0.52 | 0.03 0.03 0.03 | 0.00 0.28", "C1 | -0.63 0.52 1.08 | -0.04 0.00 0.02 | 0.00 0.09", "C2 | 1.08 0.52 -0.63 | 0.02 0.00 -0.04 | 0.00 0.09", "C3 | -1.06 -1.03 -1.06 | -0.02 0.04 -0.02 | 0.00 0.08", "C4 | -0.37 1.84 -2.00 | 0.01 -0.01 -0.01 | 0.00 0.04", "C5 | -2.00 1.84 -0.37 | -0.01 -0.01 0.01 | 0.00 0.04", "C6 | 1.75 -1.95 -0.15 | 0.01 0.00 0.00 | 0.00 0.00", "C7 | -0.15 -1.95 1.75 | 0.00 0.00 0.01 | 0.00 0.00", "C8 | 1.78 -0.02 1.78 | -0.01 0.00 -0.01 | 0.00 0.00", "C9 | -1.98 -0.12 -1.98 | 0.00 0.01 0.00 | 0.00 0.01", "C10 | 1.70 -0.12 -1.85 | 0.02 -0.02 0.00 | 0.00 0.02", "C11 | -1.85 -0.12 1.70 | 0.00 -0.02 0.02 | 0.00 0.02"]}, "curves_in_HSE06": {"columns": "x | Q in u½Å | the cell's energy in eV above its own minimum, of S_C–S_C(0) | of S_C–S_C(-1). Brackets mark a point that the curve leaves out, as one charge's electrons are changing their state there or before it, and a dash one that wasn't obtained.", "points": ["-3.32 | -1.81 | 2.599 | –", "-2.44 | -1.33 | 1.401 | (2.271)", "-1.60 | -0.87 | 0.602 | (1.382)", "-0.78 | -0.42 | 0.141 | 0.685", "0.00 | 0.00 | 0.000 | 0.224", "0.25 | 0.14 | 0.014 | 0.127", "0.50 | 0.27 | 0.058 | 0.057", "0.75 | 0.41 | 0.130 | 0.014", "1.00 | 0.55 | 0.231 | 0.000", "1.79 | 0.98 | 0.729 | 0.142", "2.61 | 1.43 | 1.545 | 0.602", "3.45 | 1.88 | 2.672 | 1.400", "4.34 | 2.37 | 4.170 | 2.597"]}, "host_crystal": {"primitive_cell_Å": ["0.0000 1.7799 -1.7799", "-1.7799 -1.7799 0.0000", "0.0000 1.7799 1.7799"], "supercell_matrix": [[-3, 0, 3], [-3, 0, -3], [-3, -6, -3]], "nearest_image_Å": 10.7, "means_over_directions_in_r²SCAN": {"optical_permittivity": 5.78, "static_permittivity": 5.78}, "masses_of_one_band_and_valley_in_HSE06": {"electron": {"density_of_states": 0.48, "harmonic_mean": 0.37}, "hole": {"density_of_states": 0.61, "harmonic_mean": 0.33}}}, "notes_on_the_results": {"notes_with_values_in_HSE06_unless_they_name_another_method": ["This S_C–S_C(0) lies 0.08 eV above the lowest that was found at that charge, and so is metastable. The level between the two charges' lowest states is at 4.00 eV from the valence band's edge.", "In S_C–S_C(0), S has left its site.", "In S_C–S_C(-1), S has left its site.", "In HSE06 and r²SCAN the range of the electron's barrier includes an extension from a point at which two orbitals seem to mix, which tends to be too high."]}, "run_times": ["HSE06 relaxation and search for lower electronic states in our DFT code, 4 runs (216 atoms): 23 to 38 s each on one H100.", "HSE06 in our DFT code: both charges' relaxations, the points of both curves, and the searches for lower electronic states (216 atoms): 200 s on one H100.", "HSE06 relaxation of the perfect supercell, and band edges in the primitive cell, in our DFT code (216 atoms): 9 s on one H200.", "HSE06 electron–phonon couplings with the band edges in our DFT code (216 atoms): 113 s on one H100.", "DD-r²SCAN in our DFT code: both charges' relaxations, the points of both curves, and the searches for lower electronic states (216 atoms): 298 s on one H100.", "DD-r²SCAN relaxation of the perfect supercell, and band edges in the primitive cell, in our DFT code (216 atoms): 15 s on one H200.", "HISS in our DFT code: both charges' relaxations, the points of both curves, and the searches for lower electronic states (216 atoms): 247 s on one H100.", "HISS relaxation of the perfect supercell, and band edges in the primitive cell, in our DFT code (216 atoms): 27 s on one H200.", "r²SCAN in our DFT code: both charges' relaxations, the points of both curves, and the searches for lower electronic states (216 atoms): 1,221 s on 32 vCPUs (Intel Xeon Platinum 8488C).", "r²SCAN relaxation of the perfect supercell, and band edges in the primitive cell, in our DFT code (216 atoms): 27 s on 32 vCPUs (Intel Xeon)."]}